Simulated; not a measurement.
{"series": "Hf0.5Zr0.5O2 with 4 X on cation sites and 2 anion vacancies, in a cell of 32 formula units, as a (111) film at 0% strain", "what_changes": "the element X", "about": "These values are gathered from the members' own records, and the series may have further members that aren't given here. A pair of members is compared in the methods that have both. The methods disagree on it if two put it in opposite orders, each by more than any stated margin, and it's otherwise too close to tell if one is within that margin. Signs are counted likewise. A percentage is null where the mean size is within the margin. Agreement between methods doesn't show that they're right.", "quantities": [{"quantity": "the monoclinic (P2₁/c) phase's energy over that of the polar phase in the film's named orientation, in meV per formula unit"}, {"quantity": "the tetragonal (P4₂/nmc) phase's energy over that of the polar phase in the film's named orientation, in meV per formula unit"}, {"quantity": "the best-oriented polar phase's energy over that of the polar phase in the film's named orientation, in meV per formula unit"}, {"quantity": "the polar phase's gap, in eV", "methods_and_checks": ["DFT, from structures that the learned potential PET-MAD proposed. Each semilocal functional has its own relaxations, and any other method is a single point on those of r²SCAN+rVV10. A film is a bulk cell, strained from its own composition's stress-free polar phase. The gap counts a defect's level. The nearest checks against measurements follow. The HSE06 gap, against a film of Hf0.5Zr0.5O2: 6% too high on 1 value (mark 10%). This met our marks."], "agreement": {"margin": 0.03, "all methods": {"on_each_pair's_order": {"agree": 9, "disagree": 3, "too_close_to_tell": 3}}, "PBEsol against r²SCAN+rVV10": {"on_each_pair's_order": {"agree": 11, "disagree": 1, "too_close_to_tell": 3}, "mean_difference": -0.468, "mean_absolute_difference_as_percent_of_the_mean_size": 11.3}, "HSE06 against r²SCAN+rVV10": {"on_each_pair's_order": {"agree": 14, "disagree": 0, "too_close_to_tell": 1}, "mean_difference": 1.13, "mean_absolute_difference_as_percent_of_the_mean_size": 27.3}, "r²SCAN against r²SCAN+rVV10": {"on_each_pair's_order": {"agree": 9, "disagree": 0, "too_close_to_tell": 1}, "mean_difference": 0.02, "mean_absolute_difference_as_percent_of_the_mean_size": 0.7}, "LDA against r²SCAN+rVV10": {"on_each_pair's_order": {"agree": 5, "disagree": 3, "too_close_to_tell": 2}, "mean_difference": -0.478, "mean_absolute_difference_as_percent_of_the_mean_size": 11.4}}}, {"quantity": "the barrier to uniform reversal across the cation planes, in meV per formula unit"}, {"quantity": "the barrier on the lowest free path found, in meV per formula unit"}, {"quantity": "the polarisation that reverses across the cation planes, in μC/cm²", "methods_and_checks": ["DFT, from structures that the learned potential PET-MAD proposed. Each semilocal functional has its own relaxations, and any other method is a single point on those of r²SCAN+rVV10. A film is a bulk cell, strained from its own composition's stress-free polar phase. The nearest checks against measurements follow, for r²SCAN+rVV10. The polarisation by the tetragonal route, against spontaneous ones inferred from Y-doped HfO2 films: 12% off on 3 values (mark 20%). This met our marks. That polarisation, against √3 times the remanent one of (111) HfO2 films with Ce, Y or Zr: 2.1 times as large on 5 values (mark 20%); the changes are 46% off; 2 of 2 go the right way. This missed our marks. A remanent value counts only the part of a film that is polar and switches."], "agreement": {"margin": 0.3, "all methods": {"on_each_pair's_order": {"agree": 7, "disagree": 1, "too_close_to_tell": 2}}, "r²SCAN against r²SCAN+rVV10": {"on_each_pair's_order": {"agree": 9, "disagree": 0, "too_close_to_tell": 1}, "mean_difference": 0.6, "mean_absolute_difference_as_percent_of_the_mean_size": 0.8}, "PBEsol against r²SCAN+rVV10": {"on_each_pair's_order": {"agree": 9, "disagree": 1}, "mean_difference": 0.0, "mean_absolute_difference_as_percent_of_the_mean_size": 0.7}, "LDA against r²SCAN+rVV10": {"on_each_pair's_order": {"agree": 4, "disagree": 0, "too_close_to_tell": 2}, "mean_difference": 1.58, "mean_absolute_difference_as_percent_of_the_mean_size": 2.6}}}]}